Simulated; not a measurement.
{"film": "organosilicate glass (SiCOH) with CH₂ as a quarter of its bridges", "guest": "Ag", "method": "Plane-wave PAW DFT in our DFT code, at Γ, in fixed periodic cells with one added atom of the guest. Many starts were proposed by a learned potential, and r²SCAN found every structure here, with a cutoff of 330 eV, coarse grids and a held total spin. Energies are single points at those structures, with a free spin and the program's search for lower electronic states, in r²SCAN, r²SCAN+rVV10 and PBEsol at 570 eV, and in HSE06 and DD-PBE0 at 510 eV. (The cutoffs are smooth, and the program's warnings quote their upper ends, 10% higher.) Another method may prefer another site, spin or path than r²SCAN's. DD-PBE0 is PBE0 with 1/ε∞ of exact exchange, here 0.44. A full shell with a wide gap was tested for a magnetic state only in r²SCAN. There is no spin–orbit coupling, and no thermal or zero-point term. A cell's highest filled and lowest empty Kohn–Sham levels are given where they lie at the guest, shifted for its images, which can put them outside the gap.", "cells": "The film is modelled by 5 periodic cells, with no surface, which were chosen from 12 for a low energy and a wide gap. Each was built from chosen groups, with no dangling bond, by Wooten, Winer and Weaire's bond switching on our own rough springs, at a chosen 1.75 g/cm³, so its chemistry is assumed, and a deposited film has more defects. The learned potential PET-MAD-S 1.6 then relaxed each, with or without a brief anneal, and kept whichever of 50 or more local disturbances lowered it, and r²SCAN+rVV10 relaxed it to zero stress. This record uses 3 of them.", "check_against_measurements": "We found no measured energy of solution or charge level to check these against. Ten ions' bonds in silica, two silicate glasses and As₂Se₃ were a mean of 3.7% from those in X-ray absorption, and mostly too long, which missed our mark of 3%. The measured ions have compensating charges nearby, which these lack, and six are in a glass of another composition.", "known_errors": "Cells scatter by a median 0.14 eV, and in 10 trials another seed's first search moved the stablest energy by a mean of 0.15 eV (each about 6% of a typical one), and at worst by 0.65 eV. In cells four times as large, 9 energies at charge +1 moved by a mean of 0.02 eV (about 1%), 16 at +2 by 0.10 eV (2%), and 10 at higher charges by 0.25 eV (5%), and at worst by 0.53 eV. About a tenth of charged sites have a potential that is centred away from the guest, and can be further off. VASP's r²SCAN, at the same structures, differed from 21 energies of solution by a mean of 0.04 eV (1.5%). A search twice as hard found a site over 0.1 eV lower for 16 of 81 charges, and ended that much higher for 3. Real films have rarer and deeper sites, and other defects, than a few small cells do, and their density may differ.", "film_alone": {"atoms_in_a_cell": {"Si": 32, "C": 16, "O": 48, "H": 32}, "density_g_per_cm3": 1.85, "r²SCAN_permittivity_at_Γ_as_a_median_of_three_cells": {"static": 3.51, "optical": 2.25}, "gap_at_Γ_eV": {"r²SCAN": 5.6, "r²SCAN+rVV10": 5.43, "PBEsol": 5.04, "HSE06": 6.34, "DD-PBE0": 8.67}}, "definitions": "An energy of solution is that of moving one atom from its own crystal (fcc Ag, relaxed in each semilocal method on a dense mesh), or from the vacuum, to the lowest site found in a cell. Any electrons go to or from the middle of that method's gap. A real contact sets another Fermi level, and each eV higher adds the charge × 1 eV, so a negative energy needn't mean that the metal dissolves. A charge is the whole cell's, and needn't be the guest's oxidation state. Its images are corrected by Kumagai and Oba's scheme. Charges from −1 to +2 were tried. A learned potential relaxed over 100 starts in a cell, in its voids and its bonds, and at each charge r²SCAN relaxed the lowest few and some others. The guest replaces no atom, so a slow reaction with the film could end lower. A charge has values only if r²SCAN leaves no loose electron, hole or spin in the film in at least half of the cells, though the film's own bonds may take up or give a pair of electrons. A level under 0 or over the gap lies in a band. Two of the film's atoms count as bonded up to 0.33 Å over their covalent radii's sum, unless both are Si, Ge, B or P and they share two or more N, O or C neighbours. A bond is listed as broken or made only if their distance also changes by over 0.5 Å, and a metal's contacts with metals, Si or Ge aren't listed.", "stablest_charge_at_mid-gap": {"r²SCAN": "+1", "r²SCAN+rVV10": "+1", "PBEsol": "+1", "HSE06": "+1", "DD-PBE0": "+1"}, "its_mean_energy_of_solution_eV": {"from_its_crystal": {"r²SCAN": 2.22, "r²SCAN+rVV10": 2.12, "PBEsol": 2.48}, "from_the_free_atom": {"r²SCAN": -0.65, "r²SCAN+rVV10": -1.05, "PBEsol": -0.61, "HSE06": -0.42, "DD-PBE0": -0.74}}, "references'_moments_μB": {"the_free_atom": 1.0}, "mean_charge_levels_over_the_valence_edge_eV": {"r²SCAN": {"+1/0": 3.15, "0/−1": 3.37}, "r²SCAN+rVV10": {"+1/0": 3.18, "0/−1": 3.33}, "PBEsol": {"+1/−1": 2.88}, "HSE06": {"+1/0": 3.63, "0/−1": 4.19}, "DD-PBE0": {"+1/0": 5.15, "0/−1": 5.67}}, "methods_agree_on": {"the_stablest_charge": true, "the_sign_from_its_crystal": true, "the_sign_from_the_free_atom": true}, "by_charge": {"−1": {"mean_from_its_crystal_eV": {"r²SCAN": 3.14, "r²SCAN+rVV10": 3.2, "PBEsol": 3.22}, "mean_from_the_free_atom_eV": {"r²SCAN": 0.27, "r²SCAN+rVV10": 0.03, "PBEsol": 0.13, "HSE06": 1.05, "DD-PBE0": 1.41}, "r²SCAN_lowest_sites": {"cell 1": {"from_its_crystal_eV": 3.06, "charge_correction_in_that_eV": 0.47, "film's_bonds_changed": {"broken": {"C–H": 1}}, "neighbours_Å": "H 1.65, C 2.22", "guest's_Bader_charge_e": 0.13, "cell's_moment_μB": 0, "highest_filled_level": {"over_the_film's_valence_edge_eV": 2.79, "share_on_the_guest": 0.53}, "atoms_within_3.6_Å_of_the_guest_xyz": "H 1.33 -0.84 -0.51; C -1.77 1.11 0.74; H -2.26 0.47 1.48; H 1.19 1.61 1.90; H -1.69 -2.24 0.54; H 0.75 -1.57 2.36; Si -2.73 1.27 -0.75; Si -1.07 2.56 1.56; O -1.80 1.86 -1.97; C 0.52 2.24 2.48"}, "cell 2": {"from_its_crystal_eV": 3.23, "charge_correction_in_that_eV": 0.5, "film's_bonds_changed": {"broken": {"C–H": 1}}, "neighbours_Å": "H 1.65, C 2.19", "guest's_Bader_charge_e": 0.12, "cell's_moment_μB": 0, "highest_filled_level": {"over_the_film's_valence_edge_eV": 3.01, "share_on_the_guest": 0.5}, "atoms_within_3.6_Å_of_the_guest_xyz": "H -0.98 -1.00 -0.87; C 1.38 1.22 1.19; H 2.19 0.51 1.38; H -1.46 0.24 2.78; Si 0.51 1.67 2.71; Si 1.98 2.60 0.19; H -0.06 -0.68 3.22; H -2.01 -2.53 0.84; O -1.57 3.02 -0.25; O 3.08 -0.21 -1.53; C -0.56 0.27 3.41; O 2.30 2.27 -1.40"}, "cell 3": {"from_its_crystal_eV": 3.13, "charge_correction_in_that_eV": 0.48, "film's_bonds_changed": {"broken": {"C–H": 1}}, "neighbours_Å": "H 1.64, C 2.14", "guest's_Bader_charge_e": 0.13, "cell's_moment_μB": 0, "highest_filled_level": {"over_the_film's_valence_edge_eV": 2.73, "share_on_the_guest": 0.5}, "atoms_within_3.6_Å_of_the_guest_xyz": "H 0.01 0.55 1.55; C -0.13 -0.65 -2.03; H -1.03 -0.14 -2.39; H -1.57 2.09 -0.20; H 1.05 -1.45 2.14; H -1.51 -1.58 2.19; Si 1.24 -0.06 -3.04; Si -0.49 -2.42 -2.24; O 2.72 -0.12 -2.30; O -3.51 0.16 0.67"}}}, "0": {"mean_from_its_crystal_eV": {"r²SCAN": 2.57, "r²SCAN+rVV10": 2.59, "PBEsol": 2.87}, "mean_from_the_free_atom_eV": {"r²SCAN": -0.3, "r²SCAN+rVV10": -0.58, "PBEsol": -0.22, "HSE06": 0.04, "DD-PBE0": 0.07}, "r²SCAN_lowest_sites": {"cell 1": {"from_its_crystal_eV": 2.56, "film's_bonds_changed": "none", "neighbours_Å": "none (the nearest is H at 2.79)", "guest's_Bader_charge_e": 0.08, "cell's_moment_μB": 1.0, "guest's_Hirshfeld_moment_μB": 0.68, "highest_filled_level": {"over_the_film's_valence_edge_eV": 2.39, "share_on_the_guest": 0.63}, "lowest_empty_level": {"over_the_film's_valence_edge_eV": 3.49, "share_on_the_guest": 0.59}, "atoms_within_3.6_Å_of_the_guest_xyz": "H -1.86 0.27 2.06; H -0.30 -1.58 -2.40; O -2.34 1.69 -0.57; H 2.90 -0.18 -1.03; O 1.92 2.41 -0.25; H 0.33 1.30 3.15; C -2.63 1.05 2.16"}, "cell 2": {"from_its_crystal_eV": 2.57, "film's_bonds_changed": "none", "neighbours_Å": "none (the nearest is H at 2.78)", "guest's_Bader_charge_e": 0.09, "cell's_moment_μB": 1.0, "guest's_Hirshfeld_moment_μB": 0.68, "highest_filled_level": {"over_the_film's_valence_edge_eV": 2.58, "share_on_the_guest": 0.61}, "lowest_empty_level": {"over_the_film's_valence_edge_eV": 3.63, "share_on_the_guest": 0.57}, "atoms_within_3.6_Å_of_the_guest_xyz": "H 1.02 1.45 2.15; O 1.68 1.54 -1.71; H 0.47 -2.88 0.12; O -2.53 2.02 -0.08; H 1.61 -0.92 -2.74; H -1.98 -2.54 1.01; O 3.45 0.51 0.10; H -1.61 -1.81 2.55; O -3.29 -0.25 -1.24"}, "cell 3": {"from_its_crystal_eV": 2.58, "film's_bonds_changed": "none", "neighbours_Å": "none (the nearest is O at 2.73)", "guest's_Bader_charge_e": 0.05, "cell's_moment_μB": 1.0, "guest's_Hirshfeld_moment_μB": 0.74, "highest_filled_level": {"over_the_film's_valence_edge_eV": 2.33, "share_on_the_guest": 0.68}, "lowest_empty_level": {"over_the_film's_valence_edge_eV": 3.54, "share_on_the_guest": 0.63}, "atoms_within_3.6_Å_of_the_guest_xyz": "O 2.70 -0.31 0.24; H 1.70 1.60 -2.07; H 0.39 0.85 -3.00; H 1.25 -3.04 0.06; H -1.14 -3.20 -0.34; H 1.87 1.10 2.64; H -1.86 -1.49 -2.51; C 1.46 1.08 -3.00; O 2.66 2.35 -0.05; O 2.53 -1.53 -2.02; Si 3.33 1.09 0.76; Si 3.13 -1.69 -0.53"}}}, "+1": {"mean_from_its_crystal_eV": {"r²SCAN": 2.22, "r²SCAN+rVV10": 2.12, "PBEsol": 2.48}, "mean_from_the_free_atom_eV": {"r²SCAN": -0.65, "r²SCAN+rVV10": -1.05, "PBEsol": -0.61, "HSE06": -0.42, "DD-PBE0": -0.74}, "r²SCAN_lowest_sites": {"cell 1": {"from_its_crystal_eV": 2.15, "charge_correction_in_that_eV": 0.39, "film's_bonds_changed": "none", "neighbours_Å": "O 2.28, O 2.32, O 2.51", "guest's_Bader_charge_e": 0.71, "cell's_moment_μB": 0, "lowest_empty_level": {"over_the_film's_valence_edge_eV": 3.87, "share_on_the_guest": 0.4}, "atoms_within_3.6_Å_of_the_guest_xyz": "O 1.48 1.68 0.42; O -0.11 -2.00 1.16; H -1.76 1.66 -0.65; O -1.31 -0.86 -1.96; C -1.28 2.00 -1.58; H -0.37 2.53 -1.29; Si -0.94 0.57 -2.71; O 0.60 0.97 2.74; O 0.26 -2.79 -1.36; O 0.62 0.36 -3.11; Si 1.19 2.25 1.95; O -2.63 -1.40 1.26; Si 0.53 -3.19 0.18; Si -1.41 -1.98 2.18; O -2.86 1.17 1.61; Si -0.94 -2.40 -2.38; H 2.63 -2.26 0.95"}, "cell 2": {"from_its_crystal_eV": 2.49, "charge_correction_in_that_eV": 0.41, "film's_bonds_changed": "none", "neighbours_Å": "O 2.42, O 2.46, O 2.60, O 2.71", "guest's_Bader_charge_e": 0.76, "cell's_moment_μB": 0, "lowest_empty_level": {"over_the_film's_valence_edge_eV": 2.88, "share_on_the_guest": 0.55}, "atoms_within_3.6_Å_of_the_guest_xyz": "O -1.30 1.61 1.26; O 1.49 1.17 -1.57; O 0.33 -0.99 -2.39; O -2.47 0.77 -0.82; H 1.16 -2.52 -0.04; Si 0.70 0.54 -2.90; O 3.07 -0.45 -0.21; O 1.02 2.22 2.06; Si -2.65 1.84 0.37; Si 3.04 1.00 -1.01; C 0.78 -3.28 -0.74; Si -0.51 2.58 2.33; H -0.24 -3.53 -0.42; C -0.84 1.59 -3.08; Si -2.44 0.91 -2.46"}, "cell 3": {"from_its_crystal_eV": 2.01, "charge_correction_in_that_eV": 0.41, "film's_bonds_changed": "none", "neighbours_Å": "O 2.37, O 2.44, O 2.48, O 2.60", "guest's_Bader_charge_e": 0.74, "cell's_moment_μB": 0, "lowest_empty_level": {"over_the_film's_valence_edge_eV": 3.55, "share_on_the_guest": 0.41}, "atoms_within_3.6_Å_of_the_guest_xyz": "O 0.74 -1.93 -1.16; O 1.18 1.50 -1.53; O -1.80 0.44 1.65; O 0.61 0.53 2.47; O -1.24 2.30 -1.06; H -0.61 -2.30 1.76; H -1.97 -1.96 -1.01; H 1.12 -2.50 1.49; Si -0.91 0.87 2.95; Si 0.04 2.59 -2.03; Si -0.05 -3.26 -0.45; C 0.15 -3.01 1.40; O 2.77 -0.67 1.77; Si 2.19 -1.91 -1.95; Si 2.68 1.02 -2.03"}}}}, "charges_with_no_value": {"+2": "In r²SCAN a hole lies in the film, or in a new bond between its anions, in most or all of the cells."}, "run_times": ["the guest's starting places, by geometry alone, 3 runs: 12 to 13 s each on 4 vCPUs (AMD EPYC 9755).", "relaxations with a learned potential, and not DFT, 24 runs (129 atoms): 4 to 27 s each on one shared H100.", "relaxations at each charge, in r²SCAN at the searches' cutoff, in our DFT code, 3 runs (129 atoms): 72 to 91 s each on one H100.", "single points in r²SCAN, then r²SCAN+rVV10, then PBEsol, with the search for lower states, in our DFT code, 12 runs (128 to 129 atoms): 62 to 224 s each on 8 vCPUs (AMD EPYC, AMD EPYC 9755, Intel Xeon 6975P-C).", "single points in HSE06, then DD-PBE0, with the search for lower states, in our DFT code, 3 runs (128 atoms): 14 to 16 s each on one H200.", "single points in HSE06, then DD-PBE0, with the search for lower states, in our DFT code, 9 runs (129 atoms): 15 to 29 s each on one H100.", "relaxations of the film with the guest taken out, in r²SCAN at the searches' cutoff, in our DFT code, 3 runs (128 atoms): 181 to 266 s each on 4 vCPUs (AMD EPYC 9755).", "the free atom in r²SCAN, in our DFT code (1 atoms): 19 s on 8 vCPUs (AMD EPYC).", "the free atom in r²SCAN+rVV10, in our DFT code (1 atoms): 20 s on 8 vCPUs (AMD EPYC).", "the free atom in PBEsol, in our DFT code (1 atoms): 10 s on 8 vCPUs (AMD EPYC).", "the free atom in HSE06, in our DFT code (1 atoms): 25 s on 8 vCPUs (AMD EPYC).", "the free atom in DD-PBE0, in our DFT code (1 atoms): 40 s on 8 vCPUs (AMD EPYC).", "the guest's own crystal, relaxed in r²SCAN, in our DFT code (1 atoms): 9 s on 8 vCPUs (AMD EPYC).", "the guest's own crystal, relaxed in r²SCAN+rVV10, in our DFT code (1 atoms): 10 s on 8 vCPUs (AMD EPYC).", "the guest's own crystal, relaxed in PBEsol, in our DFT code (1 atoms): 7 s on 8 vCPUs (AMD EPYC)."]}